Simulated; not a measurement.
{"formula": "Zr2Cr3Si", "space_group": "Cmcm", "property": "plasma frequency and Fermi velocity", "method": {"name": "r²SCAN", "program": "The DFT code and BoltzTraP2 26.3.1", "known_error": "In our tests on 28 metals, its plasma frequencies missed the measured ones by 13% in the median and were mostly too high, most of all in the magnets Fe and FeSn, at 1.7 and 2.6 times the measured."}, "notes": ["BoltzTraP2 interpolated the bands from 475 irreducible k-points. The sums over the Fermi surface are at 300 K, without spin–orbit coupling. The plasma frequency is Drude's, unscreened. All electrons are taken to have one mean free path λ, which isn't calculated. Correlations that make electrons heavier are left out.", "These are the figures of the magnetic order that is given, and can change much with that order.", "The remaining notes are on the crystal's structure and ground state.", "r²SCAN puts the magnetic metals Cr, Fe and Co too low in energy beside many of their compounds, so one that has been made can seem unstable, most of all where that element is among its competing phases.", "A non-collinear magnetic order, of which none was calculated, may be lower.", "r²SCAN can give a metal moments that are too large, or that the real one lacks, and can choose the wrong order.", "r²SCAN's large moments on Cr made several metals' volumes over 5% too large in our tests."], "structure": {"cell": {"a": 5.393, "b": 8.705, "c": 8.362}, "sites": [["Zr", "8f", 0, 0.3356, 0.0576], ["Cr", "4c", 0, 0.8272, 0.25], ["Cr", "8g", 0.2475, 0.587, 0.25], ["Si", "4a", 0, 0, 0]], "relaxed_in": "r²SCAN", "starting_structure": "a calculated one from the Alexandria database"}, "values": {"plasma_frequency_eV": 2.35, "rms_fermi_velocity_1e5_m_per_s": 2.25, "resistivity_times_mean_free_path_1e-16_ohm_m2": 21.5, "lowest_plasma_frequency_eV": 1.54, "highest_plasma_frequency_eV": 2.76, "resistivity_times_mean_free_path_along_best_axis_1e-16_ohm_m2": 16.0, "resistivity_times_mean_free_path_along_worst_axis_1e-16_ohm_m2": 42.4, "spin_polarisation_of_current_percent": 7}, "ground_state": {"method": "r²SCAN", "program": "dft", "energy_above_hull_meV_per_atom": 208, "magnetic_order": "ferrimagnetic"}, "notes_on_the_results": {"notes": ["The plasma frequency is 2.76 eV along c, 2.57 along a and 1.54 along b, with a root mean square of 2.35.", "The resistivity times λ is 16.0 × 10⁻¹⁶ Ω m² along c, 18.7 along a and 42.4 along b, with a harmonic mean of 21.5.", "The mean plasma frequency is 1.72 eV for the majority spin and 1.61 eV for the minority spin, which add in squares. In these sums the two spins have 0.28 and 0.40 states per eV and atom, with root-mean-square velocities of 2.57 and 2.00 × 10⁵ m/s. With one relaxation time, the current's spin polarisation is 7%, in favour of the majority spin.", "The remaining notes are on the crystal's structure and ground state.", "The crystal's relaxation began in space group P6_3/mmc with 12 atoms in the primitive cell, and didn't keep that symmetry."]}, "run_times": {"this_property": ["r²SCAN single point with band energies, 5 runs (12 atoms, 500 k-points, spin-polarised): from 22 s (bands at 78 k-points) to 59 s (bands at 186 k-points) on 16 vCPUs, summing to 3.3 min.", "BoltzTraP2, band interpolation and Boltzmann transport, 3 runs (12 atoms, 16 bands): from 5 s (78 irreducible k-points) to 7 s (475 irreducible k-points) on 4 vCPUs (AMD EPYC), summing to 17 s.", "Together these used 54 vCPU-minutes."]}}